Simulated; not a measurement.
{"formula": "ZnMn(CO3)2", "space_group": "R-3", "property": "band gap and magnetic moments under pressure", "method": {"name": "r²SCAN+U (U = 1.7 eV on Mn), from cells of slightly less and more volume with the shape and atoms relaxed, at 0 K", "program": "dft", "known_error": "In our tests of r²SCAN on nine mostly stiff crystals without moments, the gap's dE/d ln V was on average 1.0 eV from the measured one and its dE/dP 7 meV per GPa, though a soft crystal's error per GPa can be many times that, and those tests say nothing of a magnet's slopes."}, "notes": ["The remaining notes are on the crystal's structure and ground state.", "In our tests on oxides of divalent Mn or Ni, the gap in r²SCAN with a U was mostly too narrow, by up to 1.8 eV.", "r²SCAN+U can choose the wrong magnetic order, or give one to a crystal that really has none."], "values": {"gap_slope_with_pressure_meV_per_GPa": -14.0, "gap_slope_with_log_volume_eV": 1.65, "least_direct_gap_slope_with_log_volume_eV": 1.64, "log_moment_slope_with_log_volume": 0.04, "hydrostatic_bulk_modulus_GPa": 118}, "structure": {"cell": {"a": 4.715, "c": 15.313}, "sites": [["Zn", "3a", 0, 0, 0], ["Mn", "3b", 0, 0, 0.5], ["C", "6c", 0, 0, 0.2531], ["O", "18f", 0.009, 0.2771, 0.7475]], "relaxed_in": "r²SCAN+U (U = 1.7 eV on Mn)", "starting_structure": "a calculated one from the Alexandria database"}, "ground_state": {"method": "r²SCAN+U", "program": "dft", "energy_above_hull_meV_per_atom": 1, "band_gap_eV": 3.97, "magnetic_order": "antiferromagnetic"}, "notes_on_the_results": {"notes": ["With 2% less and more volume (steps of 0.02 in ln V), and the shape and atoms relaxed, in the same magnetic order, the pressure changes by +2.47 and −2.25 GPa, which is a bulk modulus of 118 GPa. Each 1% of volume changes a by 0.21% and c by 0.59%.", "The r²SCAN+U gap changes by −36 meV when squeezed and by +30 meV when stretched, so dE/d ln V is 1.65 eV and dE/dP is −14.0 meV per GPa.", "The least direct gap changes by −36 meV when squeezed and by +30 meV when stretched, so its dE/d ln V is 1.64 eV and its dE/dP is −13.9 meV per GPa.", "The integral of the spin density's size, which is 0.50 μB per atom, changes by −0.08% when squeezed and by +0.08% when stretched, so d ln m/d ln V is 0.04."]}, "run_times": {"this_property": ["r²SCAN+U relaxation in a fixed cell, 9 runs (20 atoms, 216 k-points, spin-polarised): from 33 s (3 steps) to 54 s (5 steps) on 16 vCPUs (AMD EPYC), summing to 6.2 min.", "r²SCAN+U single point with band energies, 3 runs (20 atoms, 216 k-points, bands at 96 k-points, spin-polarised): 24 to 28 s each on 16 vCPUs (AMD EPYC), summing to 76 s.", "Together these used 2.0 vCPU-hours."]}}